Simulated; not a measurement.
{"formula": "Ca4Ir8As7", "space_group": "P2_1/m", "property": "surface energy and work function", "of": {"face": "(1 0 -1)", "terminations": ["Ir, with Ca at 0.08 Å beneath it as cut", "As, with Ir at 0.16 Å, Ca at 0.34 Å, CaIr2As at 0.78 Å, As at 1.13 Å, Ir at 1.23 Å, Ir at 2.39 Å, As at 2.49 Å, CaIr2As at 2.84 Å, Ca at 3.29 Å, Ir at 3.47 Å, As at 3.62 Å and CaIr at 4.83 Å beneath it as cut"]}, "method": {"name": "r²SCAN on a slab", "program": "dft", "known_error": "In our r²SCAN tests, work functions were 0.2 eV too low on average and up to 0.7 (37 faces of 16 crystals), and five elements' mean surface energies within 21% of measurement; compounds' are untested."}, "notes": ["The surface stress is rough: in our test on one face of a metal, it went from 0.8 to 1.9 N/m with the mesh and the thickness.", "The slab's two sides differ, so its energy and stress are their means, and any pair of numbers is in the order of the terminations.", "The slab is bare and stoichiometric. A learned potential (PET-OMat) chose its cut and starting positions, from which r²SCAN relaxed it, with its middle held. A reconstruction may have been missed, and no other thickness was tried.", "The values leave out spin–orbit coupling."], "values": {"mean_surface_energy_J_per_m2": 1.1, "work_function_eV": [3.9, 3.81], "mean_tensile_surface_stress_averaged_over_directions_N_per_m": 0.8, "outer_atoms_move_out_from_slab_middle_A": [{"Ir": -0.28}, {"As": -0.11}]}, "structure": {"cell": {"a": 12.969, "b": 4.08, "c": 13.518, "beta": 98.28}, "sites": [["Ca", "2e", 0.0146, 0.25, 0.2094], ["Ca", "2e", 0.601, 0.25, 0.7029], ["Ca", "2e", 0.7139, 0.25, 0.0665], ["Ca", "2e", 0.7884, 0.25, 0.394], ["Ir", "2e", 0.0551, 0.25, 0.4521], ["Ir", "2e", 0.1646, 0.25, 0.7707], ["Ir", "2e", 0.2214, 0.25, 0.0997], ["Ir", "2e", 0.421, 0.25, 0.5019], ["Ir", "2e", 0.4854, 0.25, 0.9272], ["Ir", "2e", 0.5545, 0.25, 0.2198], ["Ir", "2e", 0.8417, 0.25, 0.639], ["Ir", "2e", 0.9246, 0.25, 0.9724], ["As", "2e", 0.0304, 0.25, 0.6282], ["As", "2e", 0.1089, 0.25, 0.9345], ["As", "2e", 0.2443, 0.25, 0.4202], ["As", "2e", 0.3477, 0.25, 0.7799], ["As", "2e", 0.4041, 0.25, 0.0851], ["As", "2e", 0.5599, 0.25, 0.3987], ["As", "2e", 0.809, 0.25, 0.8106]], "relaxed_in": "r²SCAN", "starting_structure": "a measured one from the Crystallography Open Database", "slab": {"atoms": 76, "thickness_A": 20.0, "surface_cell": {"a": 4.08, "b": 17.33, "gamma": 90.0}}}, "ground_state": {"method": "r²SCAN", "program": "dft", "energy_above_hull_meV_per_atom": 0, "magnetic_order": "none"}, "notes_on_the_results": {"notes": ["The cut breaks 9.9 Ca–As (2.97 to 3.31 Å), 7.1 Ir–As (2.41 to 2.55 Å), 2.8 Ir–Ir (2.82 Å) and 1.4 Ca–Ir (3.17 Å) bonds per nm², besides 4.2 Ca–As (3.53 to 3.59 Å) contacts, for the two new faces together.", "Another cut of this face gives 1.05 J/m², as the mean of its two sides.", "Another cut of this face gives 1.08 J/m²."]}, "run_times": {"this_property": ["The learned potential PET-OMat, first guess at the structure, which DFT may not use (38 atoms): 16 s on 4 vCPUs (AMD EPYC).", "The learned potential PET-OMat, screening and relaxations of candidate slabs, 4 runs: from 1.9 min (at most 112 atoms, 1 face) to 5.8 min (at most 112 atoms, 8 faces) on 16 vCPUs (AMD EPYC), summing to 15 min.", "r²SCAN relaxation in a fixed cell, 7 runs (cell with vacuum): from 57 s (38 atoms, 27 k-points, 5 steps) to 9.0 min (76 atoms, 27 k-points, 7 steps) on 16 vCPUs, summing to 32 min.", "r²SCAN single point, 12 runs: from 70 s (38 atoms, 56 k-points, cell with vacuum) to 5.7 min (76 atoms, 56 k-points, cell with vacuum) on 16 vCPUs, summing to 32 min.", "Together these used 21 vCPU-hours.", "These runs were for 7 cuts of its faces together."]}}